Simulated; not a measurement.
{"formula": "Y4N2S3", "space_group": "Pnnm", "property": "point defect", "of": {"defect": "O on N's site"}, "method": {"name": "DD-RSH-CAM supercell at one k-point, with the atoms held where r²SCAN left them after a search in PBEsol, and corrected for its size", "program": "VASP 6.6.1, with our DFT code for the band gap and the permittivities, and pydefect 0.10.1 for the correction", "known_error": "Seventeen donors' levels were 0.19 eV from measured ones on average, but the six deeper than 0.1 eV were 0.4 off and the worst 1.7."}, "notes": ["Charges from +1 to −1 were calculated, in a supercell of 72 atoms whose images lie 10.1 Å apart. There, at one mean-value k-point, away from Γ, VASP relaxed ten defect structures with PBEsol, and then, with r²SCAN, the best at each charge that the defect held. A relaxation stops, often at its first step in the second functional, once it is predicted to gain under 4 meV more in the first or 8 meV in the second, and that gain is counted. One that runs out of steps may have up to 50 meV left. The size correction (after Kumagai and Oba) uses a static permittivity of 14.9 to 16.5 by axis.", "The remaining notes are on the crystal's structure and ground state.", "The gap in r²SCAN is typically 20 to 30% too narrow, by our tests."], "caution": "Some of these results are doubtful; see the notes after them.", "values": {"stable_charges": null, "transition_levels": null}, "structure": {"cell": {"a": 6.567, "b": 14.654, "c": 3.807}, "sites": [["Y", "4g", 0.213, 0.4366, 0], ["Y", "4g", 0.2849, 0.1552, 0], ["N", "4g", 0.1231, 0.5835, 0], ["S", "2a", 0, 0, 0], ["S", "4g", 0.2974, 0.7972, 0]], "relaxed_in": "r²SCAN", "starting_structure": "a calculated one from the Materials Project"}, "ground_state": {"method": "r²SCAN", "program": "our DFT code", "energy_above_hull_meV_per_atom": 42, "magnetic_order": "none"}, "notes_on_the_results": {"notes": ["VASP then ran DD-RSH-CAM on three of the defect's structures and on the perfect cell, with the atoms held. Those are the states that were stable in r²SCAN or might become so, and the hybrid hasn't tested any other charge. The valence-band top is the perfect cell's highest level, moved by r²SCAN's step from its k-point to the true top, and the gap of 2.5 eV is DD-RSH-CAM's by our DFT code. DD-RSH-CAM's share of exact exchange falls from 100% at short range to 16% at long range, which is the inverse of the crystal's electronic permittivity, and is half way between at 0.4 Å.", "Its levels in DD-RSH-CAM aren't settled, since at a charge of 0 a carrier has a wide orbital, which in so small a cell gains up to 0.3 eV too much by exchange with itself.", "Counting from the valence-band top, the study from r²SCAN's energies, in HSE06's gap of 2.1 eV, has (+1/0) shallow, about 0.051 eV from the conduction-band bottom by a hydrogen-like model.", "These further numbers aren't settled. By DD-RSH-CAM's own states, at +1, 0 and −1, (+1/0) lies 0.32 eV below the conduction-band bottom. The energy of so spread an electron depends on the cell. At its one k-point, the perfect crystal's lowest empty level lies 0.33 eV above the conduction-band bottom, and the electron gains up to 0.26 eV by exchange with itself.", "The remaining notes are on the crystal's structure and ground state.", "The crystal lies 42 meV per atom above another structure of this formula, one from the Materials Project in space group C2/m."]}, "run_times": {"this_property": ["Our DFT code, r²SCAN DFPT permittivity and Born charges with their ground state (18 atoms, 40 k-points, further k-points of its own for the field's response): 42 s on 16 vCPUs (Intel Xeon).", "Our DFT code, RPA@r²SCAN dielectric matrix at one q-point with its ground state (18 atoms, 2 k-points, 1,528 empty bands, 150 eV screening cutoff): 55 s on 16 vCPUs (Intel Xeon).", "Our DFT code, DD-RSH-CAM single point (18 atoms, 40 k-points): 2.2 min on 16 vCPUs (Intel Xeon).", "Our DFT code, DD-RSH-CAM's screened stand-in single point with band energies (18 atoms, 40 k-points, bands at 3 k-points): 4.2 min on 16 vCPUs (Intel Xeon).", "Our DFT code, r²SCAN single point (18 atoms, 24 k-points): 20 s on 4 vCPUs (Intel Xeon).", "Our DFT code, HSE06 single point with band energies (18 atoms, 40 k-points, bands at 3 k-points): 3.3 min on 16 vCPUs (Intel Xeon).", "Our DFT code, r²SCAN single point with band energies (18 atoms, 64 k-points, bands at 4 k-points): 29 s on 4 vCPUs (Intel Xeon).", "Our DFT code, r²SCAN DFPT Γ-point phonons, permittivity and Born charges with their ground state (18 atoms, 40 k-points, further k-points of its own for the field's response): 53 s on 16 vCPUs (Intel Xeon).", "pydefect, finite-size charge corrections, 13 runs: 2 to 4 s each on 4 vCPUs, summing to 33 s.", "Its runs, timed or not, include those on the perfect crystal, and the semilocal search for the defect's structures."]}}